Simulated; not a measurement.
{"formula": "Cs6Au3I2Br", "space_group": "C2/m", "property": "Mössbauer parameters", "of": {"nucleus": "197Au"}, "method": {"name": "r²SCAN+rVV10", "program": "dft", "known_error": "Those of linear gold(I) were 11 to 38% too small, and those of square-planar gold(III) up to 1.9 mm/s off, most of all where the measured one is near zero."}, "notes": ["Spin–orbit coupling is left out, which can move the gradients at and beside Au and I. In our tests it moved some heavy elements' by next to nothing, and Bi's in Bi₂Se₃ by over half.", "The line was fitted to shifts from −1.47 to +2.45 mm/s, so one outside that range may be further off.", "The remaining notes are on the crystal's structure and ground state.", "In our tests on compounds of Rh, Ir, Pd, Pt or Au with oxygen or a halogen, the gap in r²SCAN+rVV10 was typically 30 to 50% narrower than HSE06's, which may itself be too wide."], "values": {"sites": {"Au1": {"isomer_shift_mm_per_s": null, "quadrupole_splitting_mm_per_s": 0.13, "Vzz_1e21_V_per_m2": 1.17, "asymmetry": 0.66, "Vzz_axis": "at 54° to its shortest bond (to Cs)"}, "Au2": {"isomer_shift_mm_per_s": null, "quadrupole_splitting_mm_per_s": -0.09, "Vzz_1e21_V_per_m2": -0.8, "asymmetry": 0.66, "Vzz_axis": "at 73° to its shortest bond (to Cs)"}}}, "structure": {"cell": {"a": 8.98, "b": 15.541, "c": 9, "beta": 109.43}, "sites": [["Cs", "4i", 0.2677, 0, 0.7638], ["Cs", "8j", 0.2476, 0.3394, 0.7619], ["Au", "2a", 0, 0, 0], ["Au", "4g", 0, 0.3284, 0], ["I", "4h", 0, 0.1658, 0.5], ["Br", "2d", 0, 0.5, 0.5]], "relaxed_in": "r²SCAN+rVV10", "starting_structure": "a calculated one from the Alexandria database"}, "ground_state": {"method": "r²SCAN+rVV10", "program": "dft", "energy_above_hull_meV_per_atom": 82, "magnetic_order": "none"}, "notes_on_the_results": {"notes": ["The parameters are for atoms at rest. Velocities are for the γ ray of 77.3 keV. The splitting has the sign of eQVzz, for the ground level's tabulated quadrupole moment Q of +547 mb (Stone, IAEA, INDC(NDS)-0833, 2021). A site's number counts its element's sites in the structure's order.", "At Au1 the isomer shift comes out as +8.67 mm/s.", "At Au2 the isomer shift comes out as +8.68 mm/s.", "By Löwdin's projections in the DFT code, Au1's d orbitals hold 9.84 electrons, and dxy + dx²−y² − (dxz + dyz)/2 − dz² is 0.00, with z along the axis of Vzz; Au2's d orbitals hold 9.84 electrons, and dxy + dx²−y² − (dxz + dyz)/2 − dz² is 0.00, with z along the axis of Vzz. These counts move charge from anions to cations, so they compare only between sites with like neighbours, and to about 0.03 electron. A positive imbalance makes Vzz more positive, but uneven p orbitals, which aren't counted, often outweigh it.", "The isomer shift is against a source in Pt, from the density at the nucleus by a straight line that is fitted to the measured shifts of 12 sites. It misses those by nearly a fifth of their range, so the shift isn't given as a value."]}, "run_times": {"this_property": ["r²SCAN+rVV10 single point with electric field gradients (12 atoms, 84 k-points): 59 s on 4 vCPUs (Intel Xeon).", "r²SCAN+rVV10 single point (12 atoms, 84 k-points): 16 s on 16 vCPUs (AMD EPYC).", "Together these used 8.2 vCPU-minutes."]}}